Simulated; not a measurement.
{"formula": "CoNi2Bi2S2", "space_group": "C2/m", "property": "Bader charges", "method": {"name": "r²SCAN, with Bader's analysis of the density", "program": "our DFT code", "known_error": "In our tests on over 100 crystals, our DFT code's and VASP's mean charges of an element differed by 0.01 e in the median, and by about 0.3 e at most, in perchlorates, where our DFT code's match a calculation with all the electrons."}, "notes": ["A Bader charge is not an oxidation state: in a salt it's usually smaller, and in an alloy it also counts how the atoms share the space.", "Our own script averages the atoms' charges, and gives any maximum of the density on a bond between two like atoms of a non-metal or metalloid to those atoms.", "Electrons between the atoms, as in an electride, count as an atom's unless the density has a maximum there.", "The values leave out spin–orbit coupling.", "The remaining notes are on the crystal's structure and ground state.", "r²SCAN can give a metal moments that are too large, or that the real one lacks, and can choose the wrong order."], "values": {"mean_charges_e": {"Co": 0.26, "Ni": 0.12, "Bi": 0.48, "S": -0.73}, "mean_basin_volumes_Å3": {"Co": 12.1, "Ni": 12.3, "Bi": 24.8, "S": 20.9}}, "structure": {"cell": {"a": 10.973, "b": 8.096, "c": 7.968, "beta": 133.66}, "sites": [["Co", "4e", 0.25, 0.25, 0], ["Ni", "4g", 0, 0.2669, 0], ["Ni", "4i", 0.2668, 0, 0.2764], ["Bi", "4i", 0.0117, 0, 0.7771], ["Bi", "4i", 0.4994, 0, 0.7508], ["S", "8j", 0.229, 0.2318, 0.7092]], "relaxed_in": "r²SCAN", "starting_structure": "a calculated one, made by putting other elements into a structure from the Materials Project or the Crystallography Open Database and relaxing it with the learned potential PET-OMat"}, "ground_state": {"method": "r²SCAN", "program": "our DFT code", "energy_above_hull_meV_per_atom": 49, "magnetic_order": "antiferromagnetic"}, "notes_on_the_results": {"notes": ["The remaining notes are on the crystal's structure and ground state.", "Spin–orbit coupling takes the ground state's density of states at the Fermi level from 0.29 to 0.40 per eV per atom."]}, "run_times": {"this_property": ["Our DFT code, r²SCAN single point with Bader charges (28 atoms, 180 k-points, spin-polarised): 2.2 min on 16 vCPUs (AMD EPYC)."]}}